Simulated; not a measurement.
{"formula": "BaMgIrSi", "space_group": "P4/nmm", "property": "Mössbauer parameters", "of": {"nucleus": "193Ir"}, "method": {"name": "r²SCAN", "program": "dft", "known_error": "These runs use's own PAW data, which differ from the ground state's."}, "notes": ["Spin–orbit coupling is left out, which can move the gradients at and beside Ir. In our tests it moved some heavy elements' by next to nothing, and Bi's in Bi₂Se₃ by over half."], "structure": {"origin_choice": 2, "cell": {"a": 4.122, "c": 12.938}, "sites": [["Ba", "2c", 0.25, 0.25, 0.2732], ["Mg", "2a", 0.75, 0.25, 0], ["Ir", "2b", 0.75, 0.25, 0.5], ["Si", "2c", 0.25, 0.25, 0.5928]], "relaxed_in": "r²SCAN", "starting_structure": "a calculated one from the Alexandria database"}, "values": {"sites": {"Ir": {"isomer_shift_mm_per_s": 0.01, "quadrupole_splitting_mm_per_s": 2.05, "Vzz_1e21_V_per_m2": 13.3, "asymmetry": 0, "Vzz_axis": "along c"}}}, "ground_state": {"method": "r²SCAN", "program": "dft", "energy_above_hull_meV_per_atom": 104, "magnetic_order": "none"}, "notes_on_the_results": {"notes": ["The parameters are for atoms at rest. Velocities are for the γ ray of 73 keV. The splitting has the sign of eQVzz, for the ground level's tabulated quadrupole moment Q of +751 mb (Stone, IAEA, INDC(NDS)-0833, 2021).", "By Löwdin's projections in the DFT code, Ir's d orbitals hold 8.11 electrons, and dxy + dx²−y² − (dxz + dyz)/2 − dz² is −0.24, with z along the axis of Vzz. These counts move charge from anions to cations, so they compare only between sites with like neighbours, and to about 0.03 electron. A positive imbalance makes Vzz more positive, but uneven p orbitals, which aren't counted, often outweigh it.", "The isomer shift is against Ir metal, from the density at the nucleus by a straight line that is fitted to the measured shifts of 7 sites. So few sites make the known error itself unsure, and five of them are complex ions, which we calculated in salts of our own choice."]}, "run_times": {"this_property": ["r²SCAN single point with electric field gradients (8 atoms, 1,800 k-points): 45 s on 4 vCPUs (Intel Xeon).", "r²SCAN single point with electric field gradients on a coarser k-mesh as a check (8 atoms, 864 k-points): 29 s on 4 vCPUs (Intel Xeon).", "r²SCAN single point (8 atoms, 392 k-points): 27 s on 4 vCPUs (Intel Xeon).", "Together these used 6.7 vCPU-minutes."]}}